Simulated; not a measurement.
{"formula": "Fe3Ni12Rh", "space_group": "P4/mmm", "property": "Bader charges", "method": {"name": "r²SCAN, with Bader's analysis of the density", "program": "our DFT code", "known_error": "In our tests on over 100 crystals, our DFT code's and VASP's mean charges of an element differed by 0.01 e in the median, and by about 0.3 e at most, in perchlorates, where our DFT code's match a calculation with all the electrons."}, "notes": ["Sites are numbered by element in the order of the structure's list, and are given only where an element's atoms differ by 0.05 e or more.", "A Bader charge is not an oxidation state: in a salt it's usually smaller, and in an alloy it also counts how the atoms share the space.", "Our own script averages the atoms' charges, and gives any maximum of the density on a bond between two like atoms of a non-metal or metalloid to those atoms.", "Electrons between the atoms, as in an electride, count as an atom's unless the density has a maximum there.", "The remaining notes are on the crystal's structure and ground state.", "r²SCAN puts the magnetic metals Cr, Fe and Co too low in energy beside many of their compounds, so one that has been made can seem unstable, most of all where that element is among its competing phases.", "r²SCAN can give a metal moments that are too large, or that the real one lacks, and can choose the wrong order."], "caution": "The crystal's structure or ground state is in some doubt; see the notes after the results.", "structure": {"cell": {"a": 3.534, "c": 14.137}, "sites": [["Fe", "1a", 0, 0, 0], ["Fe", "2g", 0, 0, 0.2471], ["Ni", "1c", 0.5, 0.5, 0], ["Ni", "1d", 0.5, 0.5, 0.5], ["Ni", "2h", 0.5, 0.5, 0.2473], ["Ni", "4i", 0, 0.5, 0.1236], ["Ni", "4i", 0, 0.5, 0.3704], ["Rh", "1b", 0, 0, 0.5]], "relaxed_in": "r²SCAN", "starting_structure": "a calculated one from the Alexandria database"}, "values": {"mean_charges_e": {"Fe": 0.52, "Ni": -0.1, "Rh": -0.32}, "charges_of_unlike_sites_e": {"Ni1": -0.17, "Ni2": 0.1, "Ni3": -0.15, "Ni4": -0.17, "Ni5": -0.04}, "mean_basin_volumes_Å3": {"Fe": 10.2, "Ni": 11.0, "Rh": 14.3}}, "ground_state": {"method": "r²SCAN", "program": "our DFT code", "energy_above_hull_meV_per_atom": 15, "magnetic_order": "ferromagnetic"}, "notes_on_the_results": {"notes": ["The remaining notes are on the crystal's structure and ground state.", "The ground state leaves out spin–orbit coupling, which is strong on Rh, and can change or remove the moments, and with them the order and any gap."]}, "run_times": {"this_property": ["Our DFT code, r²SCAN single point with Bader charges (16 atoms, 1,176 k-points, spin-polarised): 1.7 min on 16 vCPUs (AMD EPYC)."]}}